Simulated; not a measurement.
{"series": "Responses to fields and strains: GaN with 2 X on cation sites and 2 Si on cation sites, in a cell of 48 formula units, stress-free", "what_changes": "the element X", "about": "These values are gathered from the members' own records, and the series may have further members that aren't given here. A pair of members is compared in the methods that have both. The methods disagree on it if two put it in opposite orders, each by more than any stated margin, and it's otherwise too close to tell if one is within that margin. Signs are counted likewise. A percentage is null where the mean size is within the margin. Agreement between methods doesn't show that they're right.", "quantities": [{"quantity": "the wurtzite phase's static permittivity along c", "methods_and_checks": ["DFT, for one domain at 0 K, from structures that the learned potential PET-MAD proposed. Each functional has its own relaxations. Against measurements, the static permittivity of stress-free cells in r²SCAN+rVV10 had errors of +0 to +1% (2 values) in GaN."], "members": [{"member": "Mg", "r²SCAN+rVV10": 10.47, "r²SCAN": 10.57, "PBEsol": 11.12, "LDA": 10.66, "HSE06": 10.24}, {"member": "Ca", "r²SCAN+rVV10": 10.69, "r²SCAN": 10.78, "PBEsol": 11.35, "LDA": 10.88, "HSE06": 10.43}, {"member": "Zn", "r²SCAN+rVV10": 10.6, "r²SCAN": 10.7, "PBEsol": 11.26, "LDA": 10.78, "HSE06": 10.35}, {"member": "Be", "r²SCAN+rVV10": 10.6, "r²SCAN": 10.7, "PBEsol": 11.23, "LDA": 10.75, "HSE06": 10.38}, {"member": "Sr", "r²SCAN+rVV10": 10.97, "r²SCAN": 11.05, "PBEsol": 11.64, "LDA": 11.16, "HSE06": 10.66}], "agreement": {"margin": 0.05, "all methods": {"on_each_member's_sign": {"agree": 5, "disagree": 0}, "on_each_pair's_order": {"agree": 8, "disagree": 0, "too_close_to_tell": 2}}, "r²SCAN against r²SCAN+rVV10": {"on_each_member's_sign": {"agree": 5, "disagree": 0}, "on_each_pair's_order": {"agree": 9, "disagree": 0, "too_close_to_tell": 1}, "mean_difference": 0.094, "mean_absolute_difference_as_percent_of_the_mean_size": 0.9, "mean_absolute_difference_in_changes_between_members_as_percent_of_their_mean_size": 4.6}, "PBEsol against r²SCAN+rVV10": {"on_each_member's_sign": {"agree": 5, "disagree": 0}, "on_each_pair's_order": {"agree": 9, "disagree": 0, "too_close_to_tell": 1}, "mean_difference": 0.654, "mean_absolute_difference_as_percent_of_the_mean_size": 6.1, "mean_absolute_difference_in_changes_between_members_as_percent_of_their_mean_size": 8.3}, "LDA against r²SCAN+rVV10": {"on_each_member's_sign": {"agree": 5, "disagree": 0}, "on_each_pair's_order": {"agree": 9, "disagree": 0, "too_close_to_tell": 1}, "mean_difference": 0.18, "mean_absolute_difference_as_percent_of_the_mean_size": 1.7, "mean_absolute_difference_in_changes_between_members_as_percent_of_their_mean_size": 8.3}, "HSE06 against r²SCAN+rVV10": {"on_each_member's_sign": {"agree": 5, "disagree": 0}, "on_each_pair's_order": {"agree": 8, "disagree": 0, "too_close_to_tell": 2}, "mean_difference": -0.254, "mean_absolute_difference_as_percent_of_the_mean_size": 2.4, "mean_absolute_difference_in_changes_between_members_as_percent_of_their_mean_size": 19.3}}}, {"quantity": "the wurtzite phase's e33, in C/m²", "methods_and_checks": ["DFT, for one domain at 0 K, from structures that the learned potential PET-MAD proposed. Each functional has its own relaxations. This quantity wasn't checked against measurements in GaN."], "members": [{"member": "Mg", "r²SCAN+rVV10": 0.82, "r²SCAN": 0.75, "PBEsol": 0.78, "LDA": 0.85, "HSE06": 0.8}, {"member": "Ca", "r²SCAN+rVV10": 0.81, "r²SCAN": 0.75, "PBEsol": 0.78, "LDA": 0.84, "HSE06": 0.79}, {"member": "Zn", "r²SCAN+rVV10": 0.79, "r²SCAN": 0.72, "PBEsol": 0.75, "LDA": 0.81, "HSE06": 0.76}, {"member": "Be", "r²SCAN+rVV10": 0.75, "r²SCAN": 0.68, "PBEsol": 0.72, "LDA": 0.78, "HSE06": 0.73}, {"member": "Sr", "r²SCAN+rVV10": 0.77, "r²SCAN": 0.71, "PBEsol": 0.73, "LDA": 0.8, "HSE06": 0.75}], "agreement": {"margin": 0.015, "all methods": {"on_each_member's_sign": {"agree": 5, "disagree": 0}, "on_each_pair's_order": {"agree": 7, "disagree": 0, "too_close_to_tell": 3}}, "r²SCAN against r²SCAN+rVV10": {"on_each_member's_sign": {"agree": 5, "disagree": 0}, "on_each_pair's_order": {"agree": 8, "disagree": 0, "too_close_to_tell": 2}, "mean_difference": -0.066, "mean_absolute_difference_as_percent_of_the_mean_size": 8.4, "mean_absolute_difference_in_changes_between_members_as_percent_of_their_mean_size": 16.7}, "PBEsol against r²SCAN+rVV10": {"on_each_member's_sign": {"agree": 5, "disagree": 0}, "on_each_pair's_order": {"agree": 8, "disagree": 0, "too_close_to_tell": 2}, "mean_difference": -0.036, "mean_absolute_difference_as_percent_of_the_mean_size": 4.6, "mean_absolute_difference_in_changes_between_members_as_percent_of_their_mean_size": 16.7}, "LDA against r²SCAN+rVV10": {"on_each_member's_sign": {"agree": 5, "disagree": 0}, "on_each_pair's_order": {"agree": 8, "disagree": 0, "too_close_to_tell": 2}, "mean_difference": 0.028, "mean_absolute_difference_as_percent_of_the_mean_size": 3.6, "mean_absolute_difference_in_changes_between_members_as_percent_of_their_mean_size": 11.1}, "HSE06 against r²SCAN+rVV10": {"on_each_member's_sign": {"agree": 5, "disagree": 0}, "on_each_pair's_order": {"agree": 8, "disagree": 0, "too_close_to_tell": 2}, "mean_difference": -0.022, "mean_absolute_difference_as_percent_of_the_mean_size": 2.8, "mean_absolute_difference_in_changes_between_members_as_percent_of_their_mean_size": 11.1}}}, {"quantity": "the wurtzite phase's d33 with its plane clamped, in pm/V", "methods_and_checks": ["DFT, for one domain at 0 K, from structures that the learned potential PET-MAD proposed. Each functional has its own relaxations. This quantity wasn't checked against measurements in GaN."], "members": [{"member": "Mg", "r²SCAN+rVV10": 2.06, "r²SCAN": 1.92, "PBEsol": 2.09, "LDA": 2.11, "HSE06": 2.02}, {"member": "Ca", "r²SCAN+rVV10": 2.16, "r²SCAN": 2.03, "PBEsol": 2.19, "LDA": 2.21, "HSE06": 2.12}, {"member": "Zn", "r²SCAN+rVV10": 1.95, "r²SCAN": 1.81, "PBEsol": 1.96, "LDA": 1.98, "HSE06": 1.91}, {"member": "Be", "r²SCAN+rVV10": 1.84, "r²SCAN": 1.7, "PBEsol": 1.86, "LDA": 1.89, "HSE06": 1.8}, {"member": "Sr", "r²SCAN+rVV10": 2.06, "r²SCAN": 1.92, "PBEsol": 2.09, "LDA": 2.12, "HSE06": 2.02}], "agreement": {"margin": 0.05, "all methods": {"on_each_member's_sign": {"agree": 5, "disagree": 0}, "on_each_pair's_order": {"agree": 9, "disagree": 0, "too_close_to_tell": 1}}, "r²SCAN against r²SCAN+rVV10": {"on_each_member's_sign": {"agree": 5, "disagree": 0}, "on_each_pair's_order": {"agree": 9, "disagree": 0, "too_close_to_tell": 1}, "mean_difference": -0.138, "mean_absolute_difference_as_percent_of_the_mean_size": 6.9, "mean_absolute_difference_in_changes_between_members_as_percent_of_their_mean_size": 2.7}, "PBEsol against r²SCAN+rVV10": {"on_each_member's_sign": {"agree": 5, "disagree": 0}, "on_each_pair's_order": {"agree": 9, "disagree": 0, "too_close_to_tell": 1}, "mean_difference": 0.024, "mean_absolute_difference_as_percent_of_the_mean_size": 1.2, "mean_absolute_difference_in_changes_between_members_as_percent_of_their_mean_size": 6.7}, "LDA against r²SCAN+rVV10": {"on_each_member's_sign": {"agree": 5, "disagree": 0}, "on_each_pair's_order": {"agree": 9, "disagree": 0, "too_close_to_tell": 1}, "mean_difference": 0.048, "mean_absolute_difference_as_percent_of_the_mean_size": 2.4, "mean_absolute_difference_in_changes_between_members_as_percent_of_their_mean_size": 8.0}, "HSE06 against r²SCAN+rVV10": {"on_each_member's_sign": {"agree": 5, "disagree": 0}, "on_each_pair's_order": {"agree": 9, "disagree": 0, "too_close_to_tell": 1}, "mean_difference": -0.04, "mean_absolute_difference_as_percent_of_the_mean_size": 2.0, "mean_absolute_difference_in_changes_between_members_as_percent_of_their_mean_size": 0.0}}}, {"quantity": "the wurtzite phase's thickness coupling kt², in %", "methods_and_checks": ["DFT, for one domain at 0 K, from structures that the learned potential PET-MAD proposed. Each functional has its own relaxations. This quantity wasn't checked against measurements in GaN."], "members": [{"member": "Mg", "r²SCAN+rVV10": 1.8, "r²SCAN": 1.5, "PBEsol": 1.6, "LDA": 1.9, "HSE06": 1.7}, {"member": "Ca", "r²SCAN+rVV10": 1.8, "r²SCAN": 1.6, "PBEsol": 1.7, "LDA": 1.9, "HSE06": 1.8}, {"member": "Zn", "r²SCAN+rVV10": 1.6, "r²SCAN": 1.4, "PBEsol": 1.4, "LDA": 1.7, "HSE06": 1.6}, {"member": "Be", "r²SCAN+rVV10": 1.4, "r²SCAN": 1.2, "PBEsol": 1.3, "LDA": 1.5, "HSE06": 1.4}, {"member": "Sr", "r²SCAN+rVV10": 1.6, "r²SCAN": 1.4, "PBEsol": 1.5, "LDA": 1.7, "HSE06": 1.6}], "agreement": {"margin": 0.15, "all methods": {"on_each_member's_sign": {"agree": 5, "disagree": 0}, "on_each_pair's_order": {"agree": 5, "disagree": 0, "too_close_to_tell": 5}}, "r²SCAN against r²SCAN+rVV10": {"on_each_member's_sign": {"agree": 5, "disagree": 0}, "on_each_pair's_order": {"agree": 6, "disagree": 0, "too_close_to_tell": 4}, "mean_difference": -0.22, "mean_absolute_difference_as_percent_of_the_mean_size": 13.4, "mean_absolute_difference_in_changes_between_members_as_percent_of_their_mean_size": 20.0}, "PBEsol against r²SCAN+rVV10": {"on_each_member's_sign": {"agree": 5, "disagree": 0}, "on_each_pair's_order": {"agree": 6, "disagree": 0, "too_close_to_tell": 4}, "mean_difference": -0.14, "mean_absolute_difference_as_percent_of_the_mean_size": 8.5, "mean_absolute_difference_in_changes_between_members_as_percent_of_their_mean_size": 30.0}, "LDA against r²SCAN+rVV10": {"on_each_member's_sign": {"agree": 5, "disagree": 0}, "on_each_pair's_order": {"agree": 8, "disagree": 0, "too_close_to_tell": 2}, "mean_difference": 0.1, "mean_absolute_difference_as_percent_of_the_mean_size": 6.1, "mean_absolute_difference_in_changes_between_members_as_percent_of_their_mean_size": 0.0}, "HSE06 against r²SCAN+rVV10": {"on_each_member's_sign": {"agree": 5, "disagree": 0}, "on_each_pair's_order": {"agree": 6, "disagree": 0, "too_close_to_tell": 4}, "mean_difference": -0.02, "mean_absolute_difference_as_percent_of_the_mean_size": 1.2, "mean_absolute_difference_in_changes_between_members_as_percent_of_their_mean_size": 20.0}}}, {"quantity": "the wurtzite phase's C33, in GPa", "methods_and_checks": ["DFT, for one domain at 0 K, from structures that the learned potential PET-MAD proposed. Each functional has its own relaxations. Against measurements, the stiffness of stress-free cells in r²SCAN+rVV10 had errors of −2 to +5% (5 values) in GaN."], "members": [{"member": "Mg", "r²SCAN+rVV10": 396.0, "r²SCAN": 392.0, "PBEsol": 374.0, "LDA": 400.0, "HSE06": 394.0}, {"member": "Ca", "r²SCAN+rVV10": 376.0, "r²SCAN": 372.0, "PBEsol": 356.0, "LDA": 380.0, "HSE06": 375.0}, {"member": "Zn", "r²SCAN+rVV10": 404.0, "r²SCAN": 399.0, "PBEsol": 382.0, "LDA": 409.0, "HSE06": 401.0}, {"member": "Be", "r²SCAN+rVV10": 408.0, "r²SCAN": 403.0, "PBEsol": 386.0, "LDA": 413.0, "HSE06": 405.0}, {"member": "Sr", "r²SCAN+rVV10": 372.0, "r²SCAN": 368.0, "PBEsol": 351.0, "LDA": 376.0, "HSE06": 371.0}], "agreement": {"margin": 1.5, "all methods": {"on_each_member's_sign": {"agree": 5, "disagree": 0}, "on_each_pair's_order": {"agree": 10, "disagree": 0}}, "r²SCAN against r²SCAN+rVV10": {"on_each_member's_sign": {"agree": 5, "disagree": 0}, "on_each_pair's_order": {"agree": 10, "disagree": 0}, "mean_difference": -4.4, "mean_absolute_difference_as_percent_of_the_mean_size": 1.1, "mean_absolute_difference_in_changes_between_members_as_percent_of_their_mean_size": 3.0}, "PBEsol against r²SCAN+rVV10": {"on_each_member's_sign": {"agree": 5, "disagree": 0}, "on_each_pair's_order": {"agree": 10, "disagree": 0}, "mean_difference": -21.4, "mean_absolute_difference_as_percent_of_the_mean_size": 5.5, "mean_absolute_difference_in_changes_between_members_as_percent_of_their_mean_size": 5.0}, "LDA against r²SCAN+rVV10": {"on_each_member's_sign": {"agree": 5, "disagree": 0}, "on_each_pair's_order": {"agree": 10, "disagree": 0}, "mean_difference": 4.4, "mean_absolute_difference_as_percent_of_the_mean_size": 1.1, "mean_absolute_difference_in_changes_between_members_as_percent_of_their_mean_size": 3.0}, "HSE06 against r²SCAN+rVV10": {"on_each_member's_sign": {"agree": 5, "disagree": 0}, "on_each_pair's_order": {"agree": 10, "disagree": 0}, "mean_difference": -2.0, "mean_absolute_difference_as_percent_of_the_mean_size": 0.5, "mean_absolute_difference_in_changes_between_members_as_percent_of_their_mean_size": 6.0}}}]}